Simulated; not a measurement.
{"material": "amorphous Al₇₁Ca₂₉ oxynitride with 35% N", "family": "silicate glasses and oxynitrides", "design": {"base": "Al", "second": "Ca", "second_percent": 29, "third": null, "third_percent": 0, "fourth": null, "fourth_percent": 0, "nitrogen": 35}, "nominal_atomic_percent": {"Al": 32.97, "Ca": 13.47, "N": 18.75, "O": 34.81}, "method": "One cell of this glass, which learned potentials quenched from the melt and DFT then relaxed. One cell's values scatter about the glass's. Springs kept the hot anions from pairing. So fast a quench leaves more disorder than a real glass has, and the composition may really crystallise or unmix. VASP then calculated the cells in r²SCAN+rVV10 at one k-point, without spin. A cell counts as relaxed if no force is over 0.15 eV/Å. A learned potential proposes how the ions follow a strain or a field, and directions in which it slides are pinned. That can leave one cell's modulus a fifth too high. The moduli are Voigt's averages, an upper bound. Neighbours are counted within 1.32 times the cation's usual distance to its three nearest anions, and their means are over the cations. The mean bond length averages each kind of bond's median. The formation energy is from the elements' crystals and molecules, whose runs had their own cutoff and k-meshes, with no correction. The electrons' responses are plain r²SCAN's. The spectrum is of independent electrons on a finer mesh, with the empty bands raised by HSE06's shift. Tauc's line is fitted where α is 30,000 to 200,000 per cm, and no gap is given where it ends well below the cells' lowest transitions. The index is at 633 nm, from ε∞ in a finite field, with that spectrum's dispersion.", "check_against_measurements": {"summary": "Against measurements on dense films and bulk glasses of oxides and oxynitrides, this method's mean error, and its root-mean-square error in a change, were: density 1% low and 5% (45 cases); Young's modulus 18% low and 21% (29 cases); index 1% high and 3% (34 cases); dielectric constant κ 3% low and 37% (76 cases); Tauc gap 13% low and 23% (31 cases, and 1 with no value). Over amorphous materials of all sorts, they were 1% high and 2% for 50 bond lengths, and 1% high and 13% for 53 coordination numbers. No formation energy or thermal conductivity was compared.", "properties": {"density": {"bar": "met", "least_change_taken_as_resolved": "12%"}, "Young's modulus": {"bar": "missed, with an error in a change of 21% (23% among films), against a bar of 11% and 64% for predicting no change", "least_change_taken_as_resolved": "26%"}, "refractive index": {"bar": "missed, with an error in a change of 4.1% among films, against a bar of 3.5% and 19% for predicting no change", "least_change_taken_as_resolved": "7%"}, "dielectric constant κ": {"bar": "missed, with an error in a change of 37% (45% among films), against a bar of 15% and 90% for predicting no change", "least_change_taken_as_resolved": "45%"}, "Tauc gap": {"bar": "missed, with an error in a change of 23%, against a bar of 9% and 39% for predicting no change", "least_change_taken_as_resolved": "26%"}, "mean bond length": {"bar": "missed, with an error in a change of 2.7% among films, against a bar of 2% and 22% for predicting no change", "least_change_taken_as_resolved": "4%"}, "mean coordination number": {"bar": "missed, with an error in a change of 13% (15% among films), against a bar of 10% and 69% for predicting no change", "least_change_taken_as_resolved": "17%"}}}, "atoms_in_the_cell": {"Al": 33, "Ca": 13, "N": 19, "O": 34}, "density_g_per_cm3": 3.008, "youngs_modulus_gpa": 132.125, "mean_coordination": 4.609, "mean_bond_length_angstrom": 2.053, "formation_energy_ev_per_atom": -2.533, "static_dielectric_constant": 11.854, "refractive_index": 1.867, "tauc_gap_ev": 4.083, "bulk_modulus_gpa": 98.432, "shear_modulus_gpa": 51.762, "electronic_dielectric_constant": 3.38, "hse06_gap_between_levels_at_gamma_ev": 2.945, "failures": [], "structure_from_the_learned_potential": {"cubic_cell_side_angstrom": 10.723, "positions_angstrom": {"Al": [[4.051, 3.647, 1.59], [7.002, 8.921, 3.107], [9.564, 3.614, 9.298], [9.117, 7.311, 5.281], [3.352, 4.811, 9.474], [1.235, 10.336, 9.498], [8.746, 9.993, 9.498], [7.86, 4.553, 5.608], [1.409, 2.526, 7.686], [6.975, 3.578, 2.566], [5.766, 10.569, 8.621], [5.774, 6.232, 7.493], [2.319, 5.928, 4.638], [6.361, 7.92, 10.513], [4.479, 7.485, 4.946], [5.477, 1.268, 3.601], [4.499, 9.818, 2.85], [10.655, 8.587, 7.442], [7.738, 0.428, 1.779], [1.644, 9.525, 1.754], [1.246, 8.738, 4.794], [8.105, 1.598, 4.552], [10.155, 10.549, 3.339], [3.383, 4.361, 6.966], [3.113, 6.56, 1.048], [0.29, 6.702, 2.899], [8.809, 5.527, 0.651], [5.033, 4.114, 4.473], [7.464, 1.445, 9.524], [10.266, 1.229, 0.753], [8.813, 8.271, 1.268], [3.961, 8.992, 10.677], [8.471, 7.04, 8.783]], "Ca": [[2.025, 1.474, 3.226], [10.118, 0.787, 6.823], [2.913, 0.267, 6.16], [0.061, 5.599, 7.351], [6.864, 9.4, 6.189], [1.068, 4.112, 1.266], [0.517, 7.259, 10.347], [6.445, 4.518, 9.799], [3.418, 1.845, 9.965], [6.261, 2.405, 7.029], [5.726, 6.338, 2.404], [3.154, 7.84, 7.65], [0.126, 3.757, 4.895]], "N": [[4.592, 7.338, 0.344], [9.064, 7.713, 7.144], [7.601, 0.054, 8.226], [10.621, 7.649, 4.38], [5.227, 8.354, 3.584], [0.708, 10.505, 0.481], [9.308, 5.472, 9.546], [2.703, 7.704, 5.226], [8.771, 9.728, 2.406], [6.124, 10.656, 2.458], [9.829, 6.729, 1.507], [5.165, 3.009, 2.938], [8.502, 0.714, 0.109], [1.18, 5.162, 3.358], [7.333, 4.69, 1.214], [4.174, 5.657, 8.065], [8.45, 8.324, 10.144], [1.215, 10.028, 3.458], [2.71, 3.456, 8.427]], "O": [[10.383, 2.852, 10.686], [7.929, 2.999, 8.951], [5.435, 7.586, 6.451], [10.496, 1.498, 2.524], [3.724, 5.287, 2.057], [4.765, 10.362, 7.245], [6.781, 4.868, 6.947], [2.674, 2.583, 1.375], [1.922, 4.92, 6.078], [0.992, 7.409, 8.167], [10.521, 3.246, 7.85], [8.539, 2.913, 5.612], [3.417, 9.87, 1.424], [4.237, 5.675, 4.589], [4.466, 3.338, 5.939], [7.842, 2.032, 2.827], [6.798, 4.538, 4.17], [7.728, 8.091, 4.534], [6.675, 6.788, 8.987], [9.28, 0.357, 4.822], [10.379, 9.89, 8.684], [3.934, 0.437, 3.966], [1.683, 0.951, 8.47], [5.545, 9.477, 9.975], [6.477, 1.207, 5.084], [1.761, 7.682, 1.629], [9.282, 5.492, 5.467], [5.659, 1.504, 9.338], [7.062, 7.889, 1.531], [1.321, 1.986, 5.949], [2.669, 9.267, 9.515], [0.873, 9.628, 6.353], [4.453, 3.889, 10.585], [2.163, 5.637, 10.537]]}}, "structure_relaxed_by_dft": {"cubic_cell_side_angstrom": 10.703, "positions_angstrom": {"Al": [[4.031, 3.639, 1.6], [6.973, 8.911, 3.092], [9.575, 3.623, 9.26], [9.064, 7.294, 5.279], [3.342, 4.777, 9.46], [1.237, 10.309, 9.448], [8.74, 9.974, 9.491], [7.825, 4.523, 5.633], [1.436, 2.518, 7.641], [6.964, 3.572, 2.562], [5.791, 10.593, 8.642], [5.754, 6.247, 7.492], [2.32, 5.913, 4.648], [6.351, 7.888, 10.492], [4.469, 7.485, 4.95], [5.472, 1.257, 3.575], [4.482, 9.802, 2.831], [10.617, 8.581, 7.409], [7.735, 0.428, 1.768], [1.658, 9.525, 1.726], [1.239, 8.726, 4.778], [8.113, 1.589, 4.539], [10.143, 10.52, 3.333], [3.399, 4.345, 6.952], [3.093, 6.545, 1.044], [0.252, 6.674, 2.931], [8.774, 5.506, 0.63], [5.027, 4.107, 4.46], [7.493, 1.471, 9.523], [10.276, 1.241, 0.75], [8.791, 8.243, 1.28], [3.958, 8.966, 10.633], [8.45, 7.032, 8.767]], "Ca": [[2.007, 1.496, 3.284], [10.111, 0.8, 6.82], [2.913, 0.261, 6.157], [0.044, 5.6, 7.317], [6.853, 9.427, 6.173], [1.047, 4.107, 1.296], [0.498, 7.215, 10.326], [6.406, 4.464, 9.731], [3.402, 1.812, 9.989], [6.163, 2.258, 6.99], [5.696, 6.332, 2.388], [3.1, 7.759, 7.637], [0.105, 3.745, 4.916]], "N": [[4.585, 7.314, 0.348], [9.02, 7.716, 7.131], [7.612, 0.08, 8.22], [10.574, 7.65, 4.394], [5.201, 8.333, 3.568], [0.745, 10.518, 0.46], [9.316, 5.475, 9.52], [2.688, 7.689, 5.225], [8.748, 9.703, 2.406], [6.111, 10.629, 2.428], [9.8, 6.686, 1.515], [5.162, 3.003, 2.928], [8.525, 0.705, 0.109], [1.16, 5.154, 3.387], [7.3, 4.665, 1.185], [4.163, 5.643, 8.063], [8.436, 8.304, 10.136], [1.225, 10.007, 3.437], [2.758, 3.405, 8.402]], "O": [[10.38, 2.864, 10.654], [7.952, 3.009, 8.921], [5.398, 7.628, 6.479], [10.478, 1.494, 2.522], [3.69, 5.277, 2.072], [4.847, 10.592, 7.208], [6.741, 4.872, 6.951], [2.652, 2.577, 1.402], [1.922, 4.91, 6.09], [0.959, 7.396, 8.154], [10.532, 3.252, 7.807], [8.513, 2.889, 5.624], [3.427, 9.863, 1.388], [4.239, 5.67, 4.616], [4.454, 3.309, 5.908], [7.83, 2.03, 2.823], [6.796, 4.518, 4.169], [7.684, 8.085, 4.531], [6.661, 6.762, 8.99], [9.29, 0.356, 4.824], [10.355, 9.871, 8.661], [3.929, 0.437, 3.956], [1.667, 0.929, 8.398], [5.534, 9.423, 9.904], [6.491, 1.149, 5.043], [1.762, 7.685, 1.586], [9.239, 5.477, 5.47], [5.687, 1.527, 9.403], [7.042, 7.863, 1.527], [1.342, 1.986, 5.901], [2.681, 9.252, 9.453], [0.87, 9.616, 6.333], [4.435, 3.871, 10.582], [2.149, 5.608, 10.513]]}}, "run_times": ["melt and quench on the learned potential PET-MAD-S 1.6 (with VASP's single points, to correct its pressure), 6 runs (97 to 101 atoms): 5,678 to 6,936 s each on 4 vCPUs (AMD EPYC, Intel Xeon).", "r²SCAN+rVV10 relaxation in VASP, 6 runs (97 to 101 atoms): 196 to 519 s each on 16 vCPUs (AMD EPYC, Intel Xeon).", "r²SCAN response to a field in VASP, 4 runs (97 to 101 atoms): 608 to 1,470 s each on 16 vCPUs (AMD EPYC, Intel Xeon).", "r²SCAN+rVV10 force constants in VASP, 4 runs (97 to 101 atoms): 437 to 808 s each on 16 vCPUs (AMD EPYC, Intel Xeon).", "r²SCAN+rVV10 elastic constants in VASP, 6 runs (97 to 101 atoms): 701 to 1,250 s each on 16 vCPUs (AMD EPYC, Intel Xeon).", "HSE06 levels in VASP, 4 runs (97 to 101 atoms): 143 to 162 s each on 16 vCPUs (AMD EPYC).", "r²SCAN optical spectrum in VASP, 4 runs (97 to 101 atoms): 388 to 668 s each on 16 vCPUs (AMD EPYC, Intel Xeon)."]}